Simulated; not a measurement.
{"formula": "Sr2GaIrO6", "space_group": "P2_1/c", "property": "band gap", "method": {"name": "HSE06, without phonons or spin–orbit coupling", "program": "The DFT code (and the DFT code for the ground state's spin–orbit coupling)", "known_error": "In our one test on a magnet of a 4d or 5d metal HSE06's gap was about 2 eV wider than the measured one, and in 44 magnetic insulators of 3d metals it missed by 0.7 eV on average."}, "notes": ["Whether the gap is direct is judged in the zone of the magnetic cell, which is twice as large as the crystal's primitive cell and folds its bands.", "HSE06 with spin–orbit coupling isn't set up here for magnets.", "Spin–orbit coupling, which is left out, may change this gap.", "An atomic sphere holds only a third to three quarters of a 4d or 5d ion's spin.", "The remaining notes are on the crystal's structure and ground state.", "The crystal's structure is within 0.1 Å of space group C2/m.", "The ground state's two gaps alone don't show whether spin–orbit coupling has inverted the bands.", "The magnetic orders were compared without spin–orbit coupling, which is strong on Ir, and can change which is lowest.", "r²SCAN can choose the wrong magnetic order, or give one to a crystal that really has none."], "caution": "Some of these results are doubtful; see the notes after them.", "structure": {"cell": {"a": 5.562, "b": 5.5, "c": 9.588, "beta": 125.4}, "sites": [["Sr", "4e", 0.2511, -0.0002, 0.7498], ["Ga", "2a", 0, 0, 0], ["Ir", "2d", 0.5, 0, 0.5], ["O", "4e", 0.1963, 0.002, 0.2475], ["O", "4e", 0.2799, 0.7455, 0.0241], ["O", "4e", 0.278, 0.247, 0.0297]], "relaxed_in": "r²SCAN", "starting_structure": "a calculated one from the Alexandria database"}, "values": {"band_gap_eV": 1.36, "gap_type": "indirect", "least_direct_gap_eV": 1.49, "band_gap_with_spin_orbit_eV": null, "sizes_of_the_largest_moments_within_atomic_spheres_μB": {"Ir": 0.87, "O": 0.18}}, "ground_state": {"method": "r²SCAN", "program": "The DFT code, and the DFT code for spin–orbit coupling, in r²SCAN's locally collinear form", "energy_above_hull_meV_per_atom": 16, "band_gap_eV": 0.14, "band_gap_with_spin_orbit_eV": 0.32, "magnetic_order": "antiferromagnetic"}, "notes_on_the_results": {"notes": ["HSE06 can hold up moments and open a false gap in a compound of a 4d or 5d metal that is really a metal, as many ruthenates and molybdates are.", "The remaining notes are on the crystal's structure and ground state.", "In its magnetic order, a distortion strains the crystal by up to 0.2% and shifts atoms by up to 0.04 Å, which is averaged out in the structure that is given.", "By the formula's charges, its Ir has four 5d electrons, and in an octahedron spin–orbit coupling usually leaves such an ion with no moment (J = 0). So the real crystal may well have no moments on Ir, and no order of them. In our tests K₂OsBr₆ and Ba₂YIrO₆ kept their moments even with the coupling, though both are really non-magnetic (Warzanowski et al., doi:10.1103/PhysRevB.108.125120, 2023; and Hammerath et al., arXiv:1707.06027, 2017).", "The two runs' gaps are 0.32 eV with the coupling and 0.16 eV without it. The gap with the coupling is given as it stands, so its difference from the ground state's own gap includes the change of PAW data. With the coupling, single spins ended up to 70° from their starting order and axis, so its changes include that.", "With spin–orbit coupling, Ir's spin density can point many ways within each atom, and r²SCAN has no unique form for that. The run with it takes the locally collinear form, which follows the spin's direction at each point. The gap and Ir's spin can depend strongly on that choice, and on the code. The projected form, which is the DFT code's default and takes only the spin along one axis, tends to give narrower gaps, and the multicollinear form wider ones. None is known to be the most accurate."]}, "run_times": {"this_property": ["HSE06 single point with band energies, 2 runs (40 atoms, 16 k-points, spin-polarised): 88 s (bands at 2 k-points) and 90 s (bands at 7 k-points) on 32 vCPUs (AMD EPYC)."]}}